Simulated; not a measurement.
{"formula": "Tl2SbBr5", "space_group": "C2", "property": "effective masses", "method": {"name": "r²SCAN+rVV10 without spin–orbit coupling or phonons, as the bare bands' conductivity masses, averaged over each edge's carriers at 300 K", "program": "The DFT code and BoltzTraP2 26.3.1", "known_error": "In our tests against HSE06 with spin–orbit coupling, r²SCAN's mean masses were 8% off for the electrons of 12 semiconductors and 13% off for the holes of nine, which were mostly too light."}, "notes": ["A carrier's mass is the harmonic mean over directions.", "The distance to the next band is the least at one k-point, among the states within 0.1 eV of the edge.", "Spin–orbit coupling on its heavy atoms can change the masses markedly.", "Values are capped at 50 mₑ. A heavier mass is only rough, and the interpolation's noise can make it far too light.", "Coordinates of k are in the reciprocal axes of the conventional cell.", "The remaining notes are on the crystal's structure and ground state.", "Without spin–orbit coupling, the gap in r²SCAN+rVV10 of a halide of Tl or Pb is typically about 10% too narrow."], "caution": "The crystal's structure or ground state is in some doubt; see the notes after the results.", "values": {"electron_mass_mₑ": 0.39, "electron_masses_by_direction_mₑ": {"along b": 0.13, "at 2° from c": 7.2, "at 2° from the normal to the bc plane": "over 50"}, "electron_density_of_states_mass_mₑ": 3.2, "effective_density_of_conduction_states_at_300_K_per_cm3": 1.4e+20, "conduction_bottom_at": "zone-boundary point k = (0.5, 0.5, 0)", "distance_to_the_next_conduction_band_eV": 1.28, "hole_mass_mₑ": 0.98, "hole_masses_by_direction_mₑ": {"along b": 0.61, "at 6° from c": 0.79, "at 6° from the normal to the bc plane": 7.0}, "hole_density_of_states_mass_mₑ": 2.7, "effective_density_of_valence_states_at_300_K_per_cm3": 1.1e+20, "valence_top_at": "near k = (0.17, 0.42, −0.54)", "distance_to_the_next_valence_band_eV": 0.42}, "structure": {"cell": {"a": 12.837, "b": 5.915, "c": 9.312, "beta": 117.64}, "sites": [["Tl", "4c", 0.2157, 0, 0.7204], ["Sb", "2a", 0, -0.0041, 0], ["Br", "2a", 0, 0.4385, 0], ["Br", "4c", 0.0455, 0.9948, 0.3221], ["Br", "4c", 0.2433, 0.0004, 0.1153]], "relaxed_in": "r²SCAN+rVV10", "starting_structure": "a calculated one from the Alexandria database"}, "ground_state": {"method": "r²SCAN+rVV10", "program": "dft", "energy_above_hull_meV_per_atom": 78, "magnetic_order": "none"}, "notes_on_the_results": {"notes": ["Electrons, whose edge lies at the zone-boundary point k = (0.5, 0.5, 0): 0.13 mₑ along b, 7.16 at 2° from c and 67 at 2° from the normal to the bc plane, with a harmonic mean of 0.39. Their density-of-states mass, with all bands and valleys, is 3.19 mₑ. At the edge's own wavevector, the next band lies 1.67 eV higher. Among the states within 0.1 eV of the edge, that vertical distance falls to about 1.28 eV.", "The remaining notes are on the crystal's structure and ground state.", "The crystal lies 78 meV per atom above another structure of this formula, one built by analogy with a form of Tl₂PuBr₅, in space group Pnma."]}, "run_times": {"this_property": ["r²SCAN+rVV10 single point with band energies, 6 runs (8 atoms, 30 k-points): from 9 s (bands at 57 k-points) to 35 s (bands at 320 k-points) on 16 vCPUs, summing to 1.8 min.", "r²SCAN+rVV10 single point with band energies (8 atoms, 30 k-points, bands at 2 k-points): 6 s on 4 vCPUs (AMD EPYC).", "BoltzTraP2, band interpolation and Boltzmann transport (8 atoms, 3 bands, 733 irreducible k-points): 31 s on 4 vCPUs (Intel Xeon).", "Together these used 32 vCPU-minutes."]}}